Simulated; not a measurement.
{"formula": "Na5Br4Cl", "space_group": "Immm", "property": "relaxed structure and formation energy", "method": {"name": "r²SCAN+rVV10", "program": "dft"}, "notes": ["A learned potential took the relaxation's first steps, and DFT finished it. No distortion of lower symmetry was looked for, except any that an order of spins or orbitals brings, so the crystal may be unstable against one.", "The hull is built from a list of measured and predicted phases of these elements, in the same method. Most of those were relaxed by a learned potential and then loosely by DFT, which in a few left the potential's cell as it was.", "A label such as Na1 counts that element's sites, in the structure's order.", "The formation energy is relative to bcc Na, solid Br₂ and Cl₂ molecules.", "The gap of a halide in r²SCAN+rVV10 is typically 25 to 35% too narrow, by our tests."], "caution": "Some of these results are doubtful; see the notes after them.", "structure": {"cell": {"a": 4.122, "b": 5.841, "c": 20.634}, "sites": [["Na", "2a", 0, 0, 0], ["Na", "4i", 0, 0, 0.2013], ["Na", "4i", 0, 0, 0.4061], ["Br", "4j", 0.5, 0, 0.0991], ["Br", "4j", 0.5, 0, 0.3025], ["Cl", "2d", 0.5, 0, 0.5]], "relaxed_in": "r²SCAN+rVV10", "before_relaxation": {"source": "a calculated one from the Alexandria database", "space_group": "Immm", "cell": {"a": 4.184, "b": 5.972, "c": 21.193}, "sites": [["Na", "2a", 0, 0, 0], ["Na", "4i", 0, 0, 0.2004], ["Na", "4i", 0, 0, 0.4064], ["Br", "4j", 0.5, 0, 0.0988], ["Br", "4j", 0.5, 0, 0.3021], ["Cl", "2d", 0.5, 0, 0.5]]}}, "values": {"formation_energy_eV_per_atom": -1.865, "energy_above_hull_meV_per_atom": 5, "cohesive_energy_eV_per_atom": 3.16, "band_gap_eV": 5.02, "gap_is_direct": true, "least_direct_gap_eV": 5.02, "density_g_per_cm3": 3.14, "volume_Å3_per_atom": 24.84, "magnetic_order": "none", "dimensions_of_bonding": 3, "is_polar": false, "nearest_neighbours_Å": {"Na–Cl": 2.83, "Na–Br": 2.9}, "neighbours": {"Na1": "4 Br at 2.90 Å and 2 Cl at 2.92 Å [NaBr₄Cl₂ octahedron]", "Na2": "6 Br (2 at 2.92, 2 at 2.93 and 2 at 2.95 Å) [NaBr₆ octahedron]", "Na3": "2 Cl at 2.83 Å and 4 Br (2 at 2.92 and 2 at 2.97 Å) [NaCl₂Br₄ octahedron]", "Br1": "6 Na (2 at 2.90, 2 at 2.92 and 2 at 2.95 Å)", "Br2": "6 Na (2 at 2.92, 2 at 2.93 and 2 at 2.97 Å)", "Cl": "6 Na (4 at 2.83 and 2 at 2.92 Å)"}, "shortest_distances_of_other_pairs_Å": {"Na–Na": 3.87}, "lowest_mixture_of_other_formulas": [{"formula": "NaBr", "space_group": "Fm-3m", "share_of_atoms": 0.8, "formation_energy_eV_per_atom": -1.8, "structure_is_from": "the Materials Project"}, {"formula": "NaCl", "space_group": "Fm-3m", "share_of_atoms": 0.2, "formation_energy_eV_per_atom": -2.147, "structure_is_from": "the Materials Project"}], "energy_above_that_mixture_meV_per_atom": 5}, "notes_on_the_results": {"notes": ["Through their 4 Br and 2 Cl, Na1 and Na3 each share edges with 12 Na, and corners with 6 Na (Na–Cl/Br–Na 176 to 180°). Through its 6 Br, Na2 shares edges with 12 Na, and corners with 6 Na (Na–Br–Na 177 to 179°).", "Another structure of this formula, one from the Materials Project in space group I4/mmm, lies 1 meV per atom above the crystal, which counts as a tie, and has nearly the same volume.", "No moments survive from a start with parallel spins.", "The band gap is direct, at Γ. The valence bands are as high at the zone-boundary point k = (0, 0, 1), to within 0.01 eV. Here k is in the reciprocal axes of the conventional cell."], "on_the_method": {"known_error": "On compounds with a large volume per atom in our tests, it missed measured formation enthalpies by 0.06 eV per atom and volumes by 1.7% on average. Its competing phases and elements may have used any of our builds. Put on one zero, their energies agreed within 0.13 meV per atom in nine of ten, but about one magnetic run in fifty ended in another state."}}, "run_times": {"relaxation_and_ground_state": ["The learned potential PET-MAD, first guess at the structure, which DFT may not use (10 atoms): 10 s on 4 vCPUs (Intel Xeon).", "r²SCAN+rVV10 single point, 2 runs (10 atoms): 6 s (40 k-points, spin-polarised) and 6 s (160 k-points) on 4 vCPUs (AMD EPYC).", "r²SCAN+rVV10 relaxation (10 atoms, 40 k-points, 5 steps): 7 s on 4 vCPUs (AMD EPYC).", "r²SCAN+rVV10 single point with band energies (10 atoms, 40 k-points, bands at 60 k-points): 6 s on 16 vCPUs (AMD EPYC).", "r²SCAN+rVV10 single point with band energies (10 atoms, 40 k-points, bands at 8 k-points): 5 s on 4 vCPUs (AMD EPYC).", "Together these used 3.9 vCPU-minutes."]}}